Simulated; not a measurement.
{"formula": "ZrNi4Zn", "space_group": "F-43m", "property": "Bader charges", "method": {"name": "r²SCAN, with Bader's analysis of the density", "program": "our DFT code", "known_error": "In our tests on over 100 crystals, our DFT code's and VASP's mean charges of an element differed by 0.01 e in the median, and by about 0.3 e at most, in perchlorates, where our DFT code's match a calculation with all the electrons."}, "notes": ["A Bader charge is not an oxidation state: in a salt it's usually smaller, and in an alloy it also counts how the atoms share the space.", "Our own script averages the atoms' charges, and gives any maximum of the density on a bond between two like atoms of a non-metal or metalloid to those atoms.", "Electrons between the atoms, as in an electride, count as an atom's unless the density has a maximum there."], "values": {"mean_charges_e": {"Zr": 1.64, "Ni": -0.45, "Zn": 0.14}, "mean_basin_volumes_Å3": {"Zr": 12.9, "Ni": 12.4, "Zn": 13.0}}, "structure": {"cell": {"a": 6.711}, "sites": [["Zr", "4a", 0, 0, 0], ["Ni", "16e", 0.6241, 0.6241, 0.6241], ["Zn", "4c", 0.25, 0.25, 0.25]], "relaxed_in": "r²SCAN", "starting_structure": "a calculated one from the Materials Project"}, "ground_state": {"method": "r²SCAN", "program": "our DFT code", "energy_above_hull_meV_per_atom": 0, "magnetic_order": "none"}, "run_times": {"this_property": ["Our DFT code, r²SCAN single point with Bader charges (6 atoms, 11×11×11 k-mesh): 8 s on 4 vCPUs (AMD EPYC)."]}}